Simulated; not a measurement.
{"step": "CH3N* → CH2N* + H*", "face": "Al₃Ti(110)", "about": "Part of a network of reactions for the thermal atomic layer deposition of Al3Ti on itself. The slab was cut from the crystal at rev-vdW-DF2's lattice (a = 3.833, c = 8.610 Å), and is 8.1 Å thick, with its lowest 57% of atoms held and Al outermost. In rev-vdW-DF2 it had the lowest surface energy of 23 endings of 9 low-index faces that aren't polar, each in its smallest cell, at chemical potentials midway between those of the film's equilibria with its two neighbouring solids. In rev-vdW-DF2's tests of this slab with Cl, CO and an adatom, a finer k-mesh than the energies' moved an energy of adsorption by up to 0.03 eV (1.9%), a wider cell (where the site was the same) by 0.007 eV (0.5%), and more held layers by 0.07 eV (4.5%), where the percentages are of those energies' mean size.", "method": "Plane-wave PAW DFT in our DFT code. rev-vdW-DF2 made the structures and vibrations, from starts that learned potentials proposed, and r²SCAN+rVV10, optB88-vdW and RPBE are single points on those structures. optB88-vdW is close kin to rev-vdW-DF2, so their agreement shows little, and RPBE has no dispersion, so it binds large fragments too weakly. A star marks what is adsorbed. Each fragment is alone in its cell on a clean face, where a film that grows is crowded and rough. Energies are electronic, with no zero-point energy unless they say so. The slab is Al66Ti18, with its lowest 48 atoms held, in a cell of 1.40 nm² by 25 Å, with a dipole correction. Its k-mesh is 2×2 shifted for structures and 3×3 shifted for energies, which are extrapolated from a Gaussian smearing of 0.2 eV. Each energy had a search for lower electronic states. rev-vdW-DF2's also tested for a magnet, and the other methods have spin only where it found one. Wavenumbers are with the slab held still, so by the reduced mass the stretch of a bond to one of its atoms is too low, by up to about half where that atom is much the lighter. Reactants and products are each at their lowest found, and apart, from runs that aren't among those timed here. Atoms count as bonded within 1.22 times the sum of their covalent radii plus 0.1 Å, and hollows of different stacking aren't told apart.", "search": "The learned potential PET-MAD began 18 scans and 40 guesses with the bonds half made, and refined the lowest, which it also tried at 24 other places. Another learned potential climbed from 32 copies of the lowest tops. DFT tried 3 of the lowest paths, and a lower one may exist. Moves between sites and conformers are taken to be faster than the step. One calculator jumped between all these structures, which is the likely cause of any warning on its trajectory's energy.", "known_errors": ["Against 15 barriers of small molecules on Ru, Rh, Ir and NiAl, derived from measurements (three are those of functionals that match molecular beams, one of them RPBE), the mean absolute error was 0.41 eV (46% of the mean size) in rev-vdW-DF2, 0.50 (55%) in r²SCAN+rVV10, 0.35 (39%) in optB88-vdW and 0.16 (18%) in RPBE. On average rev-vdW-DF2 put the 7 from the gas 0.56 eV (77%) too low, the 5 splittings on the surface 0.29 eV (31%) too low and the 3 recombinations 0.28 eV (22%) too high. In rev-vdW-DF2, 29 differences between them of over 0.2 eV (0.87 on average) were 58% off, and 86% had the right sign. So rev-vdW-DF2 missed our pass mark (0.2 eV and 25%, with differences under 50% off and 85% right in sign). RPBE met it. Trends between faces are barely tested. No measured case had a halogen, a precursor or a large ligand, or was on Mo or a silicide.", "A random 162 steps were searched again on PET-MAD alone, about three times as hard and from another seed. In rev-vdW-DF2 its top was over 0.1 eV lower (about 14% of a typical barrier) in 24, and that much higher in 11. Only 10 of the lower ones were converged saddles that lead to the products, and those were at most 0.5 eV lower.", "As a test of the program alone, VASP made r²SCAN+rVV10 single points on the same structures for 1099 steps of smaller fragments without spin. Its barriers differed from our DFT code's by a mean 0.004 eV (0.6% of their mean size), and by at most 0.03."], "outcome": "The top is a saddle that was converged on DFT's forces, with a negative curvature along its mode. DFT relaxations from its two sides gave the structures before and after it. Those could stop at 0.05 eV/Å, so either may be a shelf and no true minimum.", "top_above_the_reactants_eV": {"rev-vdW-DF2": 1.07, "r²SCAN+rVV10": 1.13, "optB88-vdW": 1.13, "RPBE": 1.25, "range": "0.18 eV, 16% of their mean size (0.06 eV without RPBE)"}, "reaction_energy_eV": {"rev-vdW-DF2": 0.53, "r²SCAN+rVV10": 0.57, "optB88-vdW": 0.59, "RPBE": 0.72, "range": "0.19 eV, 32% of their mean size (0.06 eV without RPBE)", "signs": "agree"}, "rates": {"about": "By transition-state theory, at kT/h over the highest in free energy of the top and the two sides, with no tunnelling, diffusion or count of equivalent paths. Where two fragments meet, a constant is per site, and is to be multiplied by both coverages. The adsorbate's atoms vibrate harmonically on a rigid slab, with imaginary modes and those under 50 cm⁻¹ raised to that, which understates the entropy of what is loosely bound.", "°C": [200, 300, 400], "forward": {"rev-vdW-DF2_zero_point_change_to_the_top_eV": -0.15, "rev-vdW-DF2_prefactor_over_the_top_at_300_°C_per_s": "3.4e+12", "log10_rate_constant_per_s": {"rev-vdW-DF2": [2.7, 4.5, 5.7], "r²SCAN+rVV10": [2.1, 3.9, 5.3], "optB88-vdW": [2.1, 4.0, 5.3], "RPBE": [0.8, 2.9, 4.4], "range": [1.9, 1.6, 1.3], "range_without_RPBE": [0.6, 0.6, 0.4]}}, "backward": {"rev-vdW-DF2_zero_point_change_to_the_top_eV": -0.01, "rev-vdW-DF2_prefactor_over_the_top_at_300_°C_per_s": "8.3e+12", "log10_rate_constant_per_s": {"rev-vdW-DF2": [7.3, 8.3, 9.0], "r²SCAN+rVV10": [7.0, 8.1, 8.8], "optB88-vdW": [7.2, 8.2, 9.0], "RPBE": [7.4, 8.4, 9.1], "range": [0.4, 0.3, 0.3], "range_without_RPBE": [0.3, 0.2, 0.2]}}}, "in_rev-vdW-DF2": {"apart": {"CH3N*": "N to 2 Al and 1 Ti", "CH2N*": "C to 1 Ti; N to 2 Al and 1 Ti", "H*": "H to 2 Al and 1 Ti"}, "along_the_path": {"before": {"eV_against_the_top_on_the_structures_mesh": -1.09, "parting_C1–H3_Å": 1.1, "bonded": "N to 2 Al and 1 Ti"}, "top": {"eV_against_the_top_on_the_structures_mesh": 0.0, "parting_C1–H3_Å": 1.67, "bonded": "C to 1 Ti; H to 1 Al and 1 Ti; N to 2 Al and 1 Ti"}, "after": {"eV_against_the_top_on_the_structures_mesh": -0.42, "parting_C1–H3_Å": 2.4, "bonded": "C to 1 Ti; H to 2 Al and 1 Ti; N to 2 Al and 1 Ti"}}, "at_the_top": {"bonds_to_the_slab_Å": {"C1–Ti(s)": [2.49], "H3–Ti(s)": [1.85], "H3–Al(s)": [1.86], "N5–Al(s)": [1.87, 1.88], "N5–Ti(s)": [2.34]}, "own_bonds_Å": {"C1–H2": 1.1, "C1–H4": 1.1, "C1–N5": 1.37}, "bader_charge_e": -2.03, "bader_charges_e": {"C1": 0.33, "H2": 0.03, "H3": -0.58, "H4": 0.03, "N5": -1.84}, "work_function_eV": {"clean": 4.3, "with_it": 4.07}, "d_band_centre_of_the_bonded_atoms_when_clean_eV": 1.23, "largest_move_of_a_slab_atom_Å": 0.28, "wavenumbers_cm-1": "863i 183 229 358 376 547 613 838 1113 1141 1237 1411 1450 2940 3027", "structure_Å": "C1 0.00 0.00 1.45; H2 -0.89 -0.48 1.86; H3 0.91 -0.92 0.40; H4 0.90 -0.12 2.07; N5 -0.15 1.18 0.77; Ti(s) -0.13 -0.33 -1.01; Al(s) 1.18 -2.70 -0.05; Al(s) 1.36 2.01 0.02; Al(s) -1.69 1.92 0.02"}}, "run_times": ["a search for a fragment's poses with the learned potential PET-MAD (89 atoms): 143 s on 16 vCPUs (AMD EPYC).", "a search for a step's saddles with the learned potential PET-MAD (89 atoms): 631 s on 16 vCPUs (AMD EPYC).", "rev-vdW-DF2 search for a saddle and its ends in our DFT code, with the learned potential PET-MAD choosing the steps (89 atoms): 628 s on 16 vCPUs (AMD EPYC).", "rev-vdW-DF2 relaxation of a slab in our DFT code (84 atoms): 22 s on 16 vCPUs (AMD EPYC).", "rev-vdW-DF2 single point on a slab in our DFT code, with a search for lower electronic states, 3 runs (84 to 89 atoms): 16 to 234 s each on 16 vCPUs (AMD EPYC).", "r²SCAN+rVV10 single point on a slab in our DFT code, with a search for lower electronic states, 2 runs (84 to 89 atoms): 87 to 385 s each on 16 vCPUs (AMD EPYC, Intel Xeon).", "optB88-vdW single point on a slab in our DFT code, with a search for lower electronic states, 2 runs (84 to 89 atoms): 23 to 86 s each on 16 vCPUs (AMD EPYC, Intel Xeon).", "RPBE single point on a slab in our DFT code, with a search for lower electronic states, 2 runs (84 to 89 atoms): 21 to 52 s each on 16 vCPUs (AMD EPYC, Intel Xeon).", "searches for saddles and their ends with a learned potential, and not DFT (89 atoms): 29 s on one shared H100.", "rev-vdW-DF2 force constants of an adsorbate by finite differences in our DFT code (89 atoms): 325 s on 16 vCPUs (AMD EPYC)."]}